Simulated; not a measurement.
{"formula": "K4Al3Si3O12Cl", "space_group": "P-43n", "property": "dielectric response", "method": {"name": "r²SCAN perturbation theory, at 0 K", "program": "dft", "known_error": "In our tests against measurements, in r²SCAN, electronic permittivities of main-group and closed-shell compounds were typically 4% too high (65 crystals), and static ones under 20 were 4% off (85, mostly measured at room temperature)."}, "notes": ["The indices and the reflectance, at normal incidence, hold well below the gap and above the vibrations, and the polarisability is by Clausius and Mossotti's relation.", "Tensors have x along a and y in the plane of a and b, and a Born tensor is that of the atom at its site's listed position, with a row for each direction of the field.", "The listed frequencies are harmonic, at Γ and transverse, with each degenerate set given once. Stability away from Γ wasn't calculated.", "The static permittivity is for a cell that keeps its shape, so it leaves out any part from a piezoelectric strain.", "The remaining notes are on the crystal's structure and ground state.", "The gap in r²SCAN is typically 20 to 30% too narrow, by our tests."], "values": {"static_permittivity": 4.43, "electronic_permittivity": 2.2, "ionic_permittivity": 2.23, "refractive_index": 1.48, "principal_refractive_indices": [1.484, 1.484, 1.484], "birefringence": 0.0, "reflectance_below_the_gap": 0.038, "electronic_polarisability_Å3_per_formula_unit": 27.3, "static_permittivity_tensor": [[4.43, 0, 0], [0, 4.43, 0], [0, 0, 4.43]], "electronic_permittivity_tensor": [[2.2, 0, 0], [0, 2.2, 0], [0, 0, 2.2]], "born_charges_e": [{"site": "K", "mean": 1.11, "tensor": [[1.11, -0.05, -0.05], [-0.05, 1.11, -0.05], [-0.05, -0.05, 1.11]]}, {"site": "Al", "mean": 2.69, "tensor": [[2.85, 0, 0], [0, 2.61, 0.08], [0, -0.08, 2.61]]}, {"site": "Si", "mean": 3.08, "tensor": [[3.16, 0, 0], [0, 3.04, -0.07], [0, 0.07, 3.04]]}, {"site": "O", "mean": -1.72, "tensor": [[-1.25, 0.01, 0.04], [0.03, -2.02, -0.74], [0.01, -0.74, -1.89]]}, {"site": "Cl", "mean": -1.08}], "infrared_active_frequencies_cm-1": [81, 114, 128, 157, 160, 165, 225, 281, 363, 388, 410, 429, 642, 680, 703, 991, 999, 1012], "permittivity_that_each_adds": [0.04, 0.11, 0.0, 0.0, 0.3, 0.62, 0.0, 0.0, 0.0, 0.15, 0.11, 0.45, 0.05, 0.02, 0.01, 0.15, 0.23, 0.0], "other_optical_frequencies_cm-1": [55, 97, 107, 116, 142, 148, 149, 154, 160, 162, 174, 216, 225, 230, 245, 276, 294, 325, 369, 383, 388, 410, 416, 445, 449, 528, 573, 599, 659, 693, 978, 1011, 1032, 1052, 1062, 1088, 1113], "highest_polar_longitudinal_frequency_cm-1": 1086}, "structure": {"cell": {"a": 9.283}, "sites": [["K", "8e", 0.1878, 0.1878, 0.1878], ["Al", "6c", 0.25, 0.5, 0], ["Si", "6d", 0.25, 0, 0.5], ["O", "24i", 0.0207, 0.3557, 0.6536], ["Cl", "2a", 0, 0, 0]], "relaxed_in": "r²SCAN", "starting_structure": "a calculated one from the Materials Project"}, "ground_state": {"method": "r²SCAN", "program": "dft", "energy_above_hull_meV_per_atom": 3, "magnetic_order": "none"}, "notes_on_the_results": {"notes": ["Of the 2.23 that the ions add to the mean permittivity, 0.62 comes from the vibration at 165 cm⁻¹ (kinetic energy 66% K and 18% O), 0.45 from that at 429 cm⁻¹ (70% O, 18% Si and 12% Al) and 0.30 from that at 160 cm⁻¹ (32% O, 30% K, 15% Cl, 12% Si and 10% Al). The lowest vibration that adds 0.1 or more is at 114 cm⁻¹ (85% O), and adds 0.11. The polar vibrations' mean frequency, weighted by what each adds and taken over inverse squares, is 215 cm⁻¹. That leaves out those under 114 cm⁻¹, which together add only 0.04.", "The lowest optical vibration's kinetic energy is 51% K and 47% Cl, and the highest one's 72% O and 27% Si."]}, "run_times": {"this_property": ["r²SCAN DFPT Γ-point phonons, permittivity and Born charges with their ground state (46 atoms, 3×3×3 k-mesh, further k-points of its own for the field's response): 1.9 min on 16 vCPUs (AMD EPYC)."]}}